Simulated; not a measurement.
{"fragment": "CH3CH2OH", "formula": "C2H6O", "covered_by": "(Cp)*, 3 in the cell, or 1.9 a nm²", "abbreviations": {"Cp": "cyclopentadienyl, C5H5"}, "face": "Rh(111)", "about": "Part of a network of reactions for the thermal atomic layer deposition of Rh on itself. The slab was cut from the crystal at rev-vdW-DF2's lattice (a = 3.811 Å), and is 6.6 Å thick, with its lowest 50% of atoms held. In rev-vdW-DF2's tests of this slab with Cl, CO and an adatom, a finer k-mesh than the energies' moved an energy of adsorption by up to 0.01 eV (0.6%), a wider cell (where the site was the same) by 0.04 eV (2.1%), and more held layers by 0.06 eV (3.0%), where the percentages are of those energies' mean size. The clean slab has no moment in rev-vdW-DF2, but r²SCAN+rVV10 has a magnetic state that is 3 meV an atom lower, which isn't used.", "method": "Plane-wave PAW DFT in our DFT code. rev-vdW-DF2 made the structures and vibrations, from starts that learned potentials proposed, and r²SCAN+rVV10, optB88-vdW and RPBE are single points on those structures. optB88-vdW is close kin to rev-vdW-DF2, so their agreement shows little. RPBE has no dispersion, so it binds large fragments too weakly, to the slab and to each other. A star marks what is adsorbed. Energies are electronic, with no zero-point energy unless they say so. PET-MAD ran with D3 dispersion. The slab is Rh100, with its lowest 50 atoms held, in a cell of 1.57 nm² by 25 Å, with a dipole correction. Its k-mesh is 2×2 shifted for structures and 3×3 for energies, which are extrapolated from a Gaussian smearing of 0.2 eV. Each energy had a search for lower electronic states. rev-vdW-DF2's also tested for a magnet, and the other methods have spin only where it found one. In a bond or a structure the slab's atoms are marked (s) and the layer's (l), and z is from the slab's highest atom under the layer alone. Atoms count as bonded within 1.22 times the sum of their covalent radii plus 0.1 Å, and hollows of different stacking aren't told apart. Wavenumbers are with the slab held still, so by the reduced mass the stretch of a bond to one of its atoms is too low, by up to about half where that atom is much the lighter. The layer is held still too, so the stretch of a heavy atom's bond to one of its light atoms can be several times too low. The layer's copies are spectators, and whatever the equation names is added to them. Every structure has that same count, which stay whole on the slab but are arranged anew, and its energy is taken against the layer alone, as its own search arranged it, which needn't be the lowest way. What is added can squeeze the spectators into the rest of a small cell, which can cost more than on a wide face at this coverage. Only a metal atom that is added, bare or in a complex, may bond to spectators, and not if one of its ligands is their like. Any other bond to one counts as another species, and so as another step. Whether such a layer would form, or last at a process's temperature, isn't tested here.", "the_layer_alone_in_rev-vdW-DF2": {"copies_by_their_bonds": {"C to 1 Rh (×5)": 3}}, "known_errors": ["Against 9 binding energies of H, O and small molecules on Ru, Rh and Ir, derived from measurements, the mean absolute error was 0.33 eV (29% of the mean size) in rev-vdW-DF2, 0.49 (43%) in r²SCAN+rVV10, 0.33 (29%) in optB88-vdW and 0.29 (25%) in RPBE. In rev-vdW-DF2, all of them were too strong. RPBE's error is mostly that of NH₃ and two alkanes, which it binds too weakly or not at all. In rev-vdW-DF2, 7 differences between them of over 0.2 eV (0.61 on average) were 25% off, and 100% had the right sign. So rev-vdW-DF2 missed our pass mark (0.2 eV and 25%, with differences under 50% off and 85% right in sign). Trends between faces are barely tested. No measured case had a halogen, a precursor or a large ligand, or was on Mo or a compound.", "That check is of clean faces. Among spectators only two values were checked, water's binding among O on Ru and CO's barrier to burning among O on Rh (with 0.44 of a layer, against the measured 0.5), and the mean absolute error was 0.18 eV (20% of the mean size) in rev-vdW-DF2, 0.33 (37%) in r²SCAN+rVV10, 0.18 (21%) in optB88-vdW and 0.27 (30%) in RPBE. These are too few for a pass.", "A lower arrangement may exist. A fragment that is no step's reactant has seldom had such a start.", "Of 161 random states and tops on covered faces, a search twice as long from another seed found one lower by over 0.1 eV for 29 (18%), by 1.12 eV at most, and only a higher one for 25. It found one for 1 of the 2 that had none.", "In 14 random cases with no spin in the narrower cells, VASP's r²SCAN+rVV10 gave the saddles' heights over their two ends within 0.008 eV of this program's on average (1.0% of their mean size), and 0.04 eV at worst."], "search": "The learned potential PET-MAD relaxed 73 starts, and then 32 changes to the lowest. Another learned potential relaxed the lowest again. DFT relaxed 4 of the proposed structures.", "reaction": "CH3CH2OH(g) → CH3CH2OH*", "its_energy_eV": {"covered": {"rev-vdW-DF2": -0.63, "r²SCAN+rVV10": -0.79, "optB88-vdW": -0.72, "RPBE": 0.25, "range": "1.04 eV, 174% of their mean size (0.16 eV without RPBE)", "signs": "differ, but only by RPBE's"}, "clean": {"rev-vdW-DF2": -0.75, "r²SCAN+rVV10": -0.95, "optB88-vdW": -0.81, "RPBE": 0.05}}, "rise_from_the_clean_face_eV": {"rev-vdW-DF2": 0.13, "r²SCAN+rVV10": 0.16, "optB88-vdW": 0.1, "RPBE": 0.21, "range": "0.11 eV, 73% of their mean size (0.06 eV without RPBE)", "signs": "agree"}, "in_rev-vdW-DF2": {"bonded": "no bond to the slab", "bonded_on_the_clean_face": "O to 1 Rh", "bonds_to_the_slab_Å": "none, and the nearest contact is 2.39 Å", "own_bonds_Å": {"C1–H2": 1.11, "C1–H3": 1.1, "C1–H4": 1.1, "C1–C5": 1.51, "C5–H6": 1.1, "C5–H7": 1.11, "C5–O8": 1.45, "O8–H9": 0.99}, "bader_charge_e": -0.01, "bader_charges_e": {"C1": 0.02, "H2": 0.02, "H3": -0.0, "H4": 0.0, "C5": 0.45, "H6": -0.0, "H7": 0.01, "O8": -1.04, "H9": 0.53}, "work_function_eV": {"the_layer_alone": 4.02, "with_it": 3.8}, "wavenumbers_cm-1": "52 67 102 107 137 179 271 406 507 789 851 999 1034 1124 1201 1248 1345 1377 1420 1428 1442 2828 2883 2927 2978 3012 3373", "to_the_nearest_spectators_Å": ["O8–H(l) 2.40", "H7–H(l) 2.51", "H3–H(l) 2.66"], "structure_Å": "C1 0.00 0.00 3.35; H2 -0.57 -0.19 2.43; H3 0.02 -0.93 3.95; H4 -0.52 0.78 3.93; C5 1.41 0.43 3.01; H6 2.00 0.62 3.92; H7 1.91 -0.34 2.40; O8 1.33 1.66 2.25; H9 2.24 1.97 2.02; H(l) 0.05 3.69 2.46; H(l) 4.31 0.41 2.40; H(l) -0.16 -3.05 2.36"}, "notes": ["Some of the clean face's values are from a cell of another width.", "CH3CH2OH* is bound differently on the clean face (O to 1 Rh), so the two faces' values are of unlike states."], "run_times": ["a search for a fragment's layers with the learned potential PET-MAD (160 atoms): 1,438 s on 16 vCPUs (AMD EPYC).", "anneals by molecular dynamics, and relaxations with a learned potential, and not DFT (130 atoms): 100 s on one shared H100.", "relaxations with a learned potential, and not DFT, 2 runs (130 to 139 atoms): 1 to 2 s each on one shared H100.", "rev-vdW-DF2 relaxation of a slab in our DFT code, 8 runs (130 to 139 atoms): 118 to 897 s each on 16 vCPUs (AMD EPYC, Intel Xeon).", "rev-vdW-DF2 single point on a slab in our DFT code, with a search for lower electronic states, 3 runs (130 to 139 atoms): 117 to 1,516 s each on 16 vCPUs (AMD EPYC, Intel Xeon).", "a search for a fragment's poses with the learned potential PET-MAD (109 atoms): 846 s on 16 vCPUs (AMD EPYC).", "a search for a fragment's poses among spectators with the learned potential PET-MAD (139 atoms): 524 s on 16 vCPUs (Intel Xeon).", "r²SCAN+rVV10 single point on a slab in our DFT code, with a search for lower electronic states, 2 runs (130 to 139 atoms): 287 to 586 s each on 16 vCPUs (AMD EPYC, Intel Xeon).", "optB88-vdW single point on a slab in our DFT code, with a search for lower electronic states, 2 runs (130 to 139 atoms): 89 to 393 s each on 16 vCPUs (AMD EPYC, Intel Xeon).", "RPBE single point on a slab in our DFT code, with a search for lower electronic states, 2 runs (130 to 139 atoms): 79 to 145 s each on 16 vCPUs (AMD EPYC, Intel Xeon).", "rev-vdW-DF2 force constants of an adsorbate by finite differences in our DFT code, 2 runs (139 atoms): 1,150 to 3,391 s each on 16 vCPUs (AMD EPYC, Intel Xeon)."]}